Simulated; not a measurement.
{"formula": "Ba2YTaO6", "space_group": "Fm-3m", "property": "relaxed structure and ground state", "method": {"name": "revPBE+D3", "program": "dft", "in_general": "The crystal is relaxed with density functional theory in a plane-wave PAW code, using revPBE+D3, with spin. That is revPBE, a GGA functional, with the D3(BJ) correction for dispersion forces. DFT starts from a learned potential's guess (PET-MAD or PET-OMat) where that lies near the starting structure, and from the starting structure too where the guess goes far. A few collinear magnetic orders are tried wherever a moment survives, and the relaxation keeps the starting symmetry unless such an order lowers it. All this is at 0 K, for perfectly ordered crystals, without zero-point energy, spin–orbit coupling or a Hubbard U."}, "values": {"volume_Å3_per_atom": 15.19, "density_g_per_cm3": 7.0, "formation_energy_eV_per_atom": -3.179, "band_gap_eV": 3.53, "least_direct_gap_eV": 3.53, "magnetic_order": "none"}, "structure": {"cell": {"a": 8.469}, "sites": [["Ba", "8c", 0.25, 0.25, 0.25], ["Y", "4a", 0, 0, 0], ["Ta", "4b", 0.5, 0.5, 0.5], ["O", "24e", 0.2636, 0, 0]], "relaxed_in": "revPBE+D3", "starting_structure": "a calculated one from the Materials Project", "before_relaxation": {"space_group": "Fm-3m", "cell": {"a": 8.545}, "sites": [["Ba", "8c", 0.25, 0.25, 0.25], ["Y", "4a", 0, 0, 0], ["Ta", "4b", 0.5, 0.5, 0.5], ["O", "24e", 0.2644, 0, 0]]}}, "notes_on_the_results": {"notes": ["Relaxed Ba₂YTaO₆: space group Fm-3m, 10 atoms in the primitive cell, 15.19 Å³ per atom, 7.00 g/cm³", "Neighbours: Ba has 12 O at 3.00 Å [BaO₁₂ cuboctahedron]. Y has 6 O at 2.23 Å [YO₆ octahedron]. Ta has 6 O at 2.00 Å [TaO₆ octahedron]. O has 1 Ta at 2.00 Å, 1 Y at 2.23 Å and 4 Ba at 3.00 Å. The shortest Ba–Y distance is 3.67 Å and Ba–Ta 3.67 Å.", "Formation energy: −3.179 eV per atom, from bcc Ba (space group Im-3m), hcp Y (space group P6_3/mmc), bcc Ta (space group Im-3m) and O₂ molecules.", "Magnetism: no moments survive from a start with parallel spins.", "Band gap (revPBE+D3): 3.53 eV, direct, at Γ."]}, "run_times": {"this_calculation": ["The learned potential PET-MAD, first guess at the structure, which DFT may not use (10 atoms): 11 s on 4 vCPUs (Intel Xeon).", "revPBE+D3 single point, 2 runs (10 atoms): 6 s (4×4×4 k-mesh, spin-polarised) and 7 s (7×7×7 k-mesh) on 4 vCPUs (Intel Xeon).", "revPBE+D3 relaxation (10 atoms, 4×4×4 k-mesh, 4 steps): 6 s on 4 vCPUs (Intel Xeon).", "revPBE+D3 single point with band energies, 2 runs (10 atoms, 4×4×4 k-mesh): 4 s (bands at 2 k-points) and 7 s (bands at 32 k-points) on 4 vCPUs (Intel Xeon).", "s-dftd3, D3 dispersion energies at several volumes (10 atoms): 1 s on 4 vCPUs (Intel Xeon).", "Together these used 2.8 vCPU-minutes."]}}